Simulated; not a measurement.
{"formula": "HfFeNi4", "space_group": "F-43m", "property": "magnetic ground state among collinear orders", "method": {"name": "r²SCAN", "program": "dft", "known_error": "On metals of V to Ni other than oxides and halides in our tests, it told rightly whether a magnet has a net moment or is an antiferromagnet in 82 of 96, made strong magnets' net moments 14% too large on average, and gave moments to 13 of 22 that have no magnetic order. Its competing phases and elements may have used any of our builds. Put on one zero, their energies agreed within 0.13 meV per atom in nine of ten, but about one magnetic run in fifty ended in another state."}, "notes": ["The moments are spins alone, and a site's is that within a sphere whose radius is about 0.4 of its atom's shortest bond.", "The values with spin–orbit coupling rest on a further run, with no atom moved and the spins started along c. All the others leave it out.", "Moments that are too large can reverse the polarisation's sign, as they do in iron.", "r²SCAN puts the magnetic metals Cr, Fe and Co too low in energy beside many of their compounds, so one that has been made can seem unstable, most of all where that element is among its competing phases.", "In our tests r²SCAN made most magnetic metals' net moments too large, a few by over half. A weak moment can be several times too large, and even a large one may not be real."], "caution": "Some of these results are doubtful; see the notes after them.", "values": {"magnetic_order": "ferromagnetic", "kind_of_order_is_decided_in_this_method": true, "net_moment_μB_per_formula_unit": 4.15, "magnetisation_T": 0.65, "site_moments_μB": {"Hf": -0.18, "Fe": 3.23, "Ni": 0.42}, "spin_polarisation_at_fermi_level_percent": -17, "with_spin_orbit": {"sizes_of_spin_moments_μB": {"Hf": 0.18, "Fe": 3.24, "Ni": 0.43}, "net_spin_moment_μB_per_formula_unit": 4.22}, "without_it_on_the_same_k_points": {"sizes_of_spin_moments_μB": {"Hf": 0.18, "Fe": 3.24, "Ni": 0.44}, "net_spin_moment_μB_per_formula_unit": 4.22}, "list_of_orders": [{"order": "parallel spins", "energy_meV_per_magnetic_atom": 0}, {"order": "spins opposed in 1/4 of the Fe–Fe pairs at 4.72 Å and half at 6.67 Å", "energy_meV_per_magnetic_atom": 110}, {"order": "spins opposed in half of the Fe–Fe pairs at 4.72 Å and all at 6.67 Å", "energy_meV_per_magnetic_atom": 167}, {"order": "spins opposed in 2/3 of the Fe–Fe pairs at 4.72 Å and 1/3 at 6.67 Å", "energy_meV_per_magnetic_atom": 222}]}, "structure": {"cell": {"a": 6.674}, "sites": [["Hf", "4a", 0, 0, 0], ["Fe", "4c", 0.25, 0.25, 0.25], ["Ni", "16e", 0.624, 0.624, 0.624]], "relaxed_in": "r²SCAN", "starting_structure": "a calculated one from the Alexandria database"}, "ground_state": {"method": "r²SCAN", "program": "dft", "energy_above_hull_meV_per_atom": 86}, "notes_on_the_results": {"notes": ["By their coarse meshes of k-points, the list's energies can be several meV off.", "The polarisation is averaged over about 0.1 eV, and is negative since it favours the minority spin.", "This is the lowest state found from seven collinear starts. The list's distances and energies, per Fe, are from rougher runs with fewer k-points, on the structure relaxed from parallel spins. With the two compared states relaxed and with the full k-points, the best other state of short period (spins opposed in half of the pairs at 4.72 Å and all at 6.67 Å) lies 153 meV per Fe higher. An order that turns over less often, as with two layers up and two down, or unevenly, as with one spin in four, lies closer to parallel spins, at +96 meV per Fe with the full k-points, but isn't counted as the best other state. The list leaves out further states, from +236 up."]}}